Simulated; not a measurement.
{"material": "amorphous W₃₇Mo₂₆Fe₂₀Si₁₇", "nominal_atomic_percent": {"Fe": 20.0, "Mo": 26.0, "Si": 17.0, "W": 37.0}, "how_its_cells_were_made": "The learned potential PET-OMat-S 1.0 cooled 6 melts of about 100 atoms (starting temperature 2600 to 3100 K) at 29 to 34 K/ps, with its pressure corrected to DFT's, to 45% of their starting temperature, and then to 300 K in a few ps. VASP, in r²SCAN at one k-point, with collinear spin from a ferromagnetic start, then relaxed each glass's atoms and volume at 0 K. So fast a quench leaves more disorder than a real glass has, and the composition may really crystallise or unmix.", "cell": "Number 6 of 6. One cell's values scatter about the glass's.", "atoms_in_the_cell": {"Fe": 20, "Mo": 26, "Si": 17, "W": 37}, "structure": {"method": "A learned potential's quench, relaxed in r²SCAN by VASP.", "cubic_cell_side_angstrom": 11.334, "positions_angstrom": {"Fe": [[3.41, 5.94, 3.25], [2.53, 1.03, 5.41], [11.12, 9.77, 7.45], [9.65, 4.78, 10.66], [8.5, 1.0, 4.07], [7.93, 9.91, 3.18], [2.13, 10.39, 7.25], [4.89, 8.65, 5.85], [2.37, 1.42, 8.06], [4.64, 6.37, 5.31], [7.72, 3.75, 6.61], [6.63, 2.57, 4.64], [9.09, 2.07, 9.13], [5.19, 2.45, 7.15], [2.54, 4.97, 10.52], [0.81, 8.67, 11.32], [6.28, 7.2, 7.15], [9.35, 0.35, 10.85], [10.0, 8.63, 3.7], [7.14, 2.82, 2.28]], "Mo": [[0.3, 3.55, 8.92], [7.76, 9.81, 10.12], [3.76, 6.45, 7.96], [9.59, 9.35, 1.09], [3.38, 0.58, 0.69], [9.93, 2.07, 6.72], [0.44, 4.3, 0.68], [6.75, 9.83, 7.6], [4.6, 11.31, 7.33], [1.21, 8.0, 8.58], [4.94, 3.27, 0.06], [3.01, 8.43, 3.44], [6.06, 7.77, 9.76], [2.24, 5.29, 5.39], [10.62, 6.84, 1.62], [5.52, 4.93, 2.54], [1.29, 2.08, 1.87], [5.76, 7.91, 3.54], [1.94, 6.65, 1.41], [6.38, 10.57, 5.04], [6.84, 0.74, 9.3], [10.49, 9.49, 9.85], [0.1, 0.69, 9.03], [9.88, 2.33, 1.99], [0.24, 4.43, 3.31], [2.15, 11.16, 2.95]], "Si": [[0.66, 9.03, 2.3], [0.52, 0.51, 6.53], [3.48, 10.29, 5.09], [2.95, 4.17, 1.47], [9.25, 4.1, 8.25], [8.57, 6.1, 6.61], [9.1, 11.1, 8.2], [10.76, 2.24, 10.96], [4.79, 5.55, 10.12], [8.34, 0.35, 1.6], [5.63, 4.86, 7.09], [2.22, 3.04, 4.02], [2.78, 9.37, 0.96], [6.33, 0.74, 3.08], [1.35, 5.58, 7.72], [4.81, 1.2, 5.07], [0.44, 6.47, 10.6]], "W": [[0.78, 7.0, 3.94], [4.84, 9.93, 10.69], [11.32, 1.72, 4.44], [10.36, 6.3, 8.58], [9.55, 6.12, 4.21], [0.74, 9.87, 4.86], [6.13, 0.79, 0.56], [9.0, 3.42, 4.36], [7.48, 5.8, 8.93], [7.42, 1.18, 6.7], [7.99, 7.22, 2.47], [6.84, 5.37, 0.21], [4.8, 10.22, 2.34], [2.31, 8.0, 6.15], [8.88, 4.74, 1.91], [2.27, 10.54, 9.82], [4.03, 8.97, 8.2], [9.29, 10.46, 5.63], [8.85, 8.35, 7.97], [6.76, 8.91, 1.0], [0.56, 11.18, 0.47], [3.06, 7.64, 10.4], [10.71, 4.67, 6.17], [1.44, 3.09, 6.49], [10.5, 11.13, 2.9], [6.91, 5.37, 4.64], [8.8, 7.3, 10.87], [7.96, 2.71, 11.28], [3.41, 3.86, 8.38], [2.03, 2.28, 10.52], [4.25, 2.23, 2.7], [4.4, 1.44, 9.62], [4.69, 7.35, 1.16], [6.54, 3.4, 9.12], [10.79, 7.66, 6.15], [4.37, 3.78, 5.1], [7.85, 8.19, 5.28]]}}, "density": {"method": "The volume that VASP's r²SCAN gave after the learned potential's quench.", "known_error": "Against 31 measured amorphous metals it was 3% high on average, and its root-mean-square error in a change was 9%.", "g_per_cm3": 12.4}}